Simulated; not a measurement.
{"formula": "TiFe2Ni9", "space_group": "P4/mmm", "property": "magnetic moments under pressure", "method": {"name": "r²SCAN, from cells of slightly less and more volume with the shape and atoms relaxed, at 0 K", "program": "dft", "known_error": "In our tests of r²SCAN on three strongly magnetic metals, the net moment's fall with pressure was within 12% of the measured one in two of them, but three times too small in YFe₂, and in 29 crystals whose d ln m/d ln V was 1 or more, another meta-GGA found no magnetic order in half, and typically differed by a factor of two in the rest."}, "notes": ["The remaining notes are on the crystal's structure and ground state.", "r²SCAN puts the magnetic metals Cr, Fe and Co too low in energy beside many of their compounds, so one that has been made can seem unstable, most of all where that element is among its competing phases.", "r²SCAN can give a metal moments that are too large, or that the real one lacks, and can choose the wrong order."], "caution": "The crystal's structure or ground state is in some doubt; see the notes after the results.", "structure": {"cell": {"a": 3.535, "c": 10.611}, "sites": [["Ti", "1a", 0, 0, 0], ["Fe", "2g", 0, 0, 0.3365], ["Ni", "1c", 0.5, 0.5, 0], ["Ni", "2e", 0, 0.5, 0.5], ["Ni", "2h", 0.5, 0.5, 0.3348], ["Ni", "4i", 0, 0.5, 0.1711]], "relaxed_in": "r²SCAN", "starting_structure": "a calculated one from the Alexandria database"}, "values": {"log_moment_slope_with_log_volume": 0.56, "hydrostatic_bulk_modulus_GPa": 211}, "ground_state": {"method": "r²SCAN", "program": "dft", "energy_above_hull_meV_per_atom": 22, "magnetic_order": "ferromagnetic", "kind_of_order_is_decided_in_this_method": false}, "notes_on_the_results": {"notes": ["With 2% less and more volume (steps of 0.02 in ln V), and the shape and atoms relaxed, in the same magnetic order, the pressure changes by +4.43 and −4.03 GPa, which is a bulk modulus of 211 GPa. Each 1% of volume changes a by 0.33% and c by 0.34%.", "The integral of the spin density's size, which is 1.09 μB per atom, changes by −1.12% when squeezed and by +1.13% when stretched, so d ln m/d ln V is 0.56. The net moment changes by −0.072 and +0.071 μB per formula unit.", "The remaining notes are on the crystal's structure and ground state.", "The magnetic order is undecided, since the lowest states are too close to rank with confidence."]}, "run_times": {"this_property": ["r²SCAN relaxation in a fixed cell, 7 runs (12 atoms, 726 k-points, spin-polarised): from 15 s to 44 s (both of those: 3 steps) on 16 vCPUs, summing to 3.6 min."]}}